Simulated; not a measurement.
{"formula": "SrPtP", "space_group": "P-6m2", "property": "electric field gradients and quadrupole couplings", "method": {"name": "r²SCAN", "program": "dft", "known_error": "In our tests on 74 crystals, 83 quadrupole couplings of various elements lay typically 10% from the measured ones, and within 25% four times in five, though small ones can be far off."}, "notes": ["The gradients are for atoms at rest. Vzz is the tensor's principal value of largest size. A coupling is the size of eQVzz/h, for the isotope's tabulated quadrupole moment Q (Stone, IAEA, INDC(NDS)-0833, 2021).", "Spin–orbit coupling is left out, which can move the gradients at and beside Pt. In our tests it moved some heavy elements' by next to nothing, and Bi's in Bi₂Se₃ by over half."], "caution": "Some of these results are doubtful; see the notes after them.", "structure": {"cell": {"a": 4.095, "c": 4.544}, "sites": [["Sr", "1a", 0, 0, 0], ["Pt", "1d", "1/3", "2/3", 0.5], ["P", "1f", "2/3", "1/3", 0.5]], "relaxed_in": "r²SCAN", "starting_structure": "a calculated one from the Materials Project"}, "values": {"sites": {"Sr": {"Vzz_1e21_V_per_m2": -3.91, "asymmetry": 0.0, "Vzz_axis": "along c", "isotope": "87Sr", "quadrupole_coupling_size_MHz": 28.9, "highest_NQR_line_MHz": 4.81}, "Pt": {"Vzz_1e21_V_per_m2": null}, "P": {"Vzz_1e21_V_per_m2": -3.43, "asymmetry": 0.0}}}, "ground_state": {"method": "r²SCAN", "program": "dft", "energy_above_hull_meV_per_atom": 16, "magnetic_order": "none"}, "notes_on_the_results": {"notes": ["In 10²¹ V/m², Vzz comes out as +26.6 (asymmetry 0.00) at Pt. That isn't given as a value, since it's what is left of large parts that cancel, on which our codes have disagreed.", "At P, a coarser mesh of k-points may change the gradient by up to a quarter, or by 0.04 × 10²¹ V/m² where it is small.", "The remaining notes are on the crystal's structure and ground state.", "The crystal lies 16 meV per atom above another structure of this formula, one built by analogy with a form of BaPtP, in space group P2_13."]}, "run_times": {"this_property": ["r²SCAN single point with electric field gradients (3 atoms, 18,225 k-points): 15 s on 16 vCPUs (AMD EPYC).", "r²SCAN single point with electric field gradients (3 atoms, 7,200 k-points): 24 s on 4 vCPUs (AMD EPYC).", "Together these used 5.6 vCPU-minutes."]}}